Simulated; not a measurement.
{"formula": "YRh2In2", "space_group": "P2_1/m", "property": "relaxed structure and formation energy", "method": {"name": "r²SCAN", "program": "dft", "known_error": "On alloys and other crystals with few anions or none in our tests, it missed measured formation enthalpies by 0.05 eV per atom and volumes by 1.5% on average. Its competing phases and elements may have used any of our builds. Put on one zero, their energies agreed within 0.13 meV per atom in nine of ten, but about one magnetic run in fifty ended in another state."}, "notes": ["A learned potential took the relaxation's first steps, and DFT finished it. No distortion of lower symmetry was looked for, except any that an order of spins or orbitals brings, so the crystal may be unstable against one.", "The hull is built from a list of measured and predicted phases of these elements, in the same method. Most of those were relaxed by a learned potential and then loosely by DFT, which in a few left the potential's cell as it was.", "In our tests the cohesive energies of 22 transition metals missed by 0.4 eV per atom on average, and a compound carries its elements' errors in proportion.", "The states at the Fermi level are averaged over about 0.1 eV.", "A label such as Rh1 counts that element's sites, in the structure's order.", "The formation energy is relative to hcp Y (ferromagnetic in r²SCAN, unlike the real metal; the moments lower that metal by about 40 meV per Y atom), fcc Rh and tetragonal In.", "Our list of phases has no other structure of this formula, so none was compared."], "values": {"formation_energy_eV_per_atom": -0.631, "energy_above_hull_meV_per_atom": 95, "cohesive_energy_eV_per_atom": 4.59, "band_gap_eV": 0.0, "states_at_fermi_level_per_eV_per_atom": 0.56, "unenhanced_sommerfeld_coefficient_mJ_per_K2_per_mol_of_atoms": 1.32, "density_g_per_cm3": 8.49, "volume_Å3_per_atom": 20.51, "magnetic_order": "none", "dimensions_of_bonding": 3, "is_polar": false, "nearest_neighbours_Å": {"Rh–In": 2.61, "Y–Rh": 2.89}, "neighbours": {"Y": "6 Rh at 2.89 to 3.10 Å and 8 In at 3.20 to 3.64 Å", "Rh1": "5 In (1 at 2.61 and 4 at 2.70 Å) and 3 Y (2 at 2.99 and 1 at 3.10 Å)", "Rh2": "4 In (1 at 2.75, 1 at 2.76 and 2 at 2.78 Å), 3 Y (2 at 2.89 and 1 at 3.02 Å) and 2 Rh at 3.06 Å", "In1": "5 Rh at 2.70 to 2.78 Å, 1 In at 3.16 Å and 5 Y (1 at 3.20, 2 at 3.50 and 2 at 3.64 Å)", "In2": "4 Rh (1 at 2.61 and 3 at 2.70 Å), 3 In (2 at 2.89 and 1 at 3.16 Å) and 3 Y (1 at 3.30 and 2 at 3.40 Å)"}, "lowest_mixture_of_other_formulas": [{"formula": "YRh4In3", "space_group": "P4/mmm", "share_of_atoms": 0.4, "formation_energy_eV_per_atom": -0.684, "structure_is_by_analogy": true}, {"formula": "YRhIn2", "space_group": "Cmcm", "share_of_atoms": 0.4, "formation_energy_eV_per_atom": -0.726, "structure_is_by_analogy": true}, {"formula": "YRh2In", "space_group": "Fm-3m", "share_of_atoms": 0.2, "formation_energy_eV_per_atom": -0.81, "structure_is_from": "the Materials Project"}], "energy_above_that_mixture_meV_per_atom": 95}, "structure": {"cell": {"a": 5.193, "b": 4.615, "c": 8.873, "beta": 105.28}, "sites": [["Y", "2e", 0.1902, 0.25, 0.2682], ["Rh", "2e", 0.1113, 0.25, 0.9091], ["Rh", "2e", 0.7006, 0.25, 0.529], ["In", "2e", 0.2481, 0.25, 0.6362], ["In", "2e", 0.6489, 0.25, 0.9732]], "relaxed_in": "r²SCAN", "before_relaxation": {"source": "a calculated one from the Alexandria database", "space_group": "P2_1/m", "cell": {"a": 5.239, "b": 4.662, "c": 8.93, "beta": 105.8}, "sites": [["Y", "2e", 0.1877, 0.25, 0.2687], ["Rh", "2e", 0.1095, 0.25, 0.9089], ["Rh", "2e", 0.6973, 0.25, 0.5276], ["In", "2e", 0.2476, 0.25, 0.6363], ["In", "2e", 0.6482, 0.25, 0.9729]]}}, "notes_on_the_results": {"notes": ["No lower state came from starting with parallel or opposed spins."]}, "run_times": {"relaxation_and_ground_state": ["The learned potential PET-MAD, first guess at the structure, which DFT may not use (10 atoms): 10 s on 4 vCPUs (AMD EPYC).", "r²SCAN single point, 4 runs (10 atoms): from 11 s (48 k-points, spin-polarised) to 26 s (160 k-points, light settings) on 4 vCPUs, summing to 67 s.", "r²SCAN single point, 9 runs: from 8 s (10 atoms, 150 k-points, spin-polarised, light settings) to 39 s (20 atoms, 80 k-points, spin-polarised, light settings) on 16 vCPUs, summing to 2.8 min.", "r²SCAN relaxation, 2 runs (10 atoms): 13 s (480 k-points, 4 steps) and 18 s (192 k-points, 6 steps) on 16 vCPUs.", "r²SCAN single point with band energies (10 atoms, 252 k-points, bands at 312 k-points): 10 s on 16 vCPUs (AMD EPYC).", "Together these used 61 vCPU-minutes."]}}